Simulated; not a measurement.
{"formula": "Li4Al3Ge3O12I", "space_group": "P-43n", "property": "refractive index and optical absorption", "method": {"name": "r²SCAN by independent particles, moved to HSE06's gap, without excitons, local fields, phonons or spin–orbit coupling", "program": "dft", "known_error": "In our tests on 54 crystals with direct gaps over 1.2 eV, it missed the refractive index measured below the gap by 3% on average, while Abbe numbers were about a quarter too high, and absorption near the edge was often only half the measured."}, "notes": ["The remaining notes are on the crystal's structure and ground state.", "The gap in r²SCAN is typically 20 to 30% too narrow, by our tests.", "With spin–orbit coupling a gap in r²SCAN is usually too narrow, so it needn't be nearer the real one than the gap without."], "caution": "Some of these results are doubtful; see the notes after them.", "structure": {"cell": {"a": 8.725}, "sites": [["Li", "8e", 0.1897, 0.1897, 0.1897], ["Al", "6c", 0.25, 0.5, 0], ["Ge", "6d", 0.25, 0, 0.5], ["O", "24i", 0.0926, 0.3602, 0.6404], ["I", "2a", 0, 0, 0]], "relaxed_in": "r²SCAN", "starting_structure": "a calculated one from the Materials Project"}, "values": {"refractive_index_at_long_wavelengths": 1.64, "electronic_permittivity": 2.67, "refractive_index_at_589_nm": 1.66, "abbe_number": 43, "onset_of_direct_absorption_at_1_per_μm_eV": 4.67, "onset_above_band_gap_eV": 0.04, "onset_of_direct_absorption_at_10_per_μm_eV": 6.31, "direct_absorption_at_589_nm_per_μm": 0, "efficiency_of_an_ideal_solar_cell_0.5_μm_thick_by_direct_absorption_percent": 0.0}, "ground_state": {"method": "r²SCAN", "program": "dft", "energy_above_hull_meV_per_atom": 0, "magnetic_order": "none"}, "notes_on_the_results": {"notes": ["Every transition is moved up by 0.72 eV, which makes the least direct gap 4.65 eV, as in HSE06. That is also its band gap, to within 0.02 eV.", "The transition across r²SCAN's least direct gap, at Γ, is allowed: its Kane energy 2|p|²/m is 2.17 eV, as a mean over polarisations. That is summed over the 3 transitions within about 0.03 eV of the lowest.", "Up to 12 eV, the mean ε₂, smoothed by 0.1 eV, has 5 peaks, of which the lowest in energy and the most prominent are 0.62 at 6.4 eV, 2.9 at 8.0 eV, 3.5 at 8.6 eV and 3.9 at 10.9 eV.", "Spin–orbit coupling, which is left out, narrows the least direct gap by 0.29 eV, and may move the onsets by as much.", "The onsets share the error of HSE06's gap. In our tests on crystals other than halides to which it gave 4 to 6 eV, HSE06 missed 14 measured band gaps by 0.4 eV on average, nearly always too narrow, and 28 edges of absorption by as much, either way.", "The remaining notes are on the crystal's structure and ground state.", "The competing phase LiI in space group P6_3mc has its ions in tetrahedra, and isn't the usual form, which is rock salt.", "The ground state's band edges weren't searched for again with spin–orbit coupling, so its gap with that may be too wide."]}, "run_times": {"this_property": ["HSE06 single point with band energies (46 atoms, 3×3×3 k-mesh, bands at 3 k-points): 37 s on 32 vCPUs (AMD EPYC).", "r²SCAN single point with independent-particle optics (46 atoms, 32 k-points, 292 bands, k·p interpolation between the k-points): 1.7 min on 4 vCPUs (AMD EPYC).", "r²SCAN single point with independent-particle optics (46 atoms, 32 k-points, 1 k-point for the optics, 80 empty bands): 46 s on 4 vCPUs (AMD EPYC).", "Together these used 30 vCPU-minutes."]}}